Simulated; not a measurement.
{"formula": "VCoPd", "space_group": "C2/m", "property": "plasma frequency and Fermi velocity", "method": {"name": "r²SCAN", "program": "The DFT code and BoltzTraP2 26.3.1", "known_error": "In our tests on 28 metals, its plasma frequencies missed the measured ones by 13% in the median and were mostly too high, most of all in the magnets Fe and FeSn, at 1.7 and 2.6 times the measured."}, "notes": ["BoltzTraP2 interpolated the bands from 927 irreducible k-points. The sums over the Fermi surface are at 300 K, without spin–orbit coupling. The plasma frequency is Drude's, unscreened. All electrons are taken to have one mean free path λ, which isn't calculated. Correlations that make electrons heavier are left out.", "These are the figures of the magnetic order that is given, and can change much with that order.", "The remaining notes are on the crystal's structure and ground state.", "r²SCAN puts the magnetic metals Cr, Fe and Co too low in energy beside many of their compounds, so one that has been made can seem unstable, most of all where that element is among its competing phases.", "r²SCAN can give a metal moments that are too large, or that the real one lacks, and can choose the wrong order."], "structure": {"cell": {"a": 8.938, "b": 2.851, "c": 6.475, "beta": 110.31}, "sites": [["V", "4i", 0.0208, 0, 0.2396], ["Co", "4i", 0.3471, 0, 0.9603], ["Pd", "4i", 0.3337, 0, 0.3895]], "relaxed_in": "r²SCAN", "starting_structure": "a calculated one from the Alexandria database"}, "values": {"plasma_frequency_eV": 2.47, "rms_fermi_velocity_1e5_m_per_s": 2.46, "resistivity_times_mean_free_path_1e-16_ohm_m2": 21.9, "lowest_plasma_frequency_eV": 1.74, "highest_plasma_frequency_eV": 3.13, "resistivity_times_mean_free_path_along_best_axis_1e-16_ohm_m2": 13.1, "resistivity_times_mean_free_path_along_worst_axis_1e-16_ohm_m2": 44.0}, "ground_state": {"method": "r²SCAN", "program": "dft", "energy_above_hull_meV_per_atom": 45, "magnetic_order": "antiferromagnetic"}, "notes_on_the_results": {"notes": ["The plasma frequency is 3.13 eV along b, 2.33 at 7° from the normal to the ab plane and 1.74 at 7° from a, with a root mean square of 2.47. On their own k-mesh, these sums have 0.50 states per eV and atom at the Fermi level.", "The resistivity times λ is 13.1 × 10⁻¹⁶ Ω m² along b, 26.5 at 4° from c and 44.0 at 4° from the normal to the bc plane, with a harmonic mean of 21.9."]}, "run_times": {"this_property": ["r²SCAN single point with band energies, 7 runs (12 atoms, 600 k-points, spin-polarised): from 32 s (bands at 137 k-points) to 2.0 min (bands at 320 k-points) on 16 vCPUs (Intel Xeon), summing to 10 min.", "BoltzTraP2, band interpolation and Boltzmann transport, 3 runs (12 atoms, 22 bands): from 7 s (137 irreducible k-points) to 11 s (927 irreducible k-points) on 4 vCPUs (AMD EPYC), summing to 26 s.", "Together these used 2.7 vCPU-hours."]}}